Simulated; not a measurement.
{"formula": "Ac2CdOsO8", "space_group": "P-1", "property": "orbital make-up of the electronic states", "method": {"name": "r²SCAN, with Löwdin's projections of the states", "program": "our DFT code", "known_error": "In our tests on 61 crystals, our DFT code and VASP agreed within 0.05 eV on a centre and 1 point on a share nine times in ten, but another choice of orbitals often changes a share by 10 to 60% of itself, and typically moves a centre by 0.1 eV, or by 0.3 for an early metal's d and 0.7 for a metal's p."}, "notes": ["Our DFT code projects the states on free atoms' orbitals, made orthogonal by Löwdin's method, and our own script averages over energy, so counts and shares are approximate.", "A shell's centre is the mean energy of the middle 80% of its filled states, over all its element's atoms, and its marks are the means around their 10% and 90% points. Its count includes its share of the bonds, so a formally empty shell has one too.", "What a shell has below the lowest energy that is counted, as in the 2s bands of N, O and F, is left out, so its count can be short.", "In our tests against measurement (in arXiv:1505.05245 and arXiv:2007.11150), r²SCAN put the d states of Zn and Cd 1.6 to 3.2 eV too high.", "Energies are from the valence-band top, and states are counted down to −12 eV, or −17 for Cd 4d. A shell may have gaps between its marks, so its centre is a mean and needn't be a level. Weight in a distant band can pull a mark far out, and the centre too.", "The shares of the highest filled and the lowest empty state are means over any states that are degenerate with them. Those within 0.3 eV can differ, since a flatter band nearby can outweigh that state.", "The rest of the states lies in shells that aren't named, such as most elements' outer s, or in no orbital, as between the atoms. Most metals' empty p shells aren't projected on, so their neighbours' counts and shares take in part of that weight.", "The d shell of Ac is wide enough to take in part of the neighbours' states, so its weight in the filled states can be too high.", "The f shell of Ac is empty in the free atom, so its count is mixed in from other states, and its weight in the filled states depends much on the projection.", "r²SCAN puts the empty f levels of Ac too low, so their share of the lowest empty states can be too high.", "These states are calculated without spin–orbit coupling, which would split Os 5d.", "The remaining notes are on the crystal's structure and ground state.", "The gap of an oxide of Zn, Cd, In or tetravalent Sn in r²SCAN is often half the real one."], "caution": "The crystal's structure or ground state is in some doubt; see the notes after the results.", "values": {"filled_shells": {"Cd 4d": {"electrons_per_atom": 9.8, "centre_eV": -6.95, "lower_mark_eV": -7.1, "upper_mark_eV": -5.9}, "Ac 6d": {"electrons_per_atom": 1.1, "centre_eV": -2.58, "lower_mark_eV": -5.9, "upper_mark_eV": -0.8}, "Ac 5f": {"electrons_per_atom": 0.4, "centre_eV": -2.01, "lower_mark_eV": -5.5, "upper_mark_eV": -0.5}, "Os 5d": {"electrons_per_atom": 4.6, "centre_eV": -5.66, "lower_mark_eV": -6.1, "upper_mark_eV": -3.7}, "O 2p": {"electrons_per_atom": 4.7, "centre_eV": -2.06, "lower_mark_eV": -5.5, "upper_mark_eV": -0.4}}, "shares_within_0.3_eV_of_the_valence_band_top_percent": {"O 2p": 90, "Cd 4d": 3, "Ac 5f": 1, "Ac 6d": 1, "Os 5d": 1, "the rest": 3}, "shares_within_0.3_eV_of_the_conduction_band_bottom_percent": {"O 2p": 45, "Os 5d": 45, "Ac 6d": 4, "Ac 5f": 2, "the rest": 3}, "shares_of_the_highest_filled_state_percent": {"O 2p": 89, "Cd 4d": 5, "Ac 5f": 1, "the rest": 5}, "shares_of_the_lowest_empty_state_percent": {"Os 5d": 48, "O 2p": 40, "Ac 6d": 5, "Ac 5f": 3, "the rest": 5}}, "structure": {"cell": {"a": 4.29, "b": 5.504, "c": 7.36, "alpha": 94.51, "beta": 89.13, "gamma": 94.19}, "sites": [["Cd", "1a", 0, 0, 0], ["Ac", "2i", 0.308, 0.5086, 0.7547], ["Os", "1b", 0, 0, 0.5], ["O", "2i", 0.2212, 0.7846, 0.3539], ["O", "2i", 0.2385, 0.9626, 0.7042], ["O", "2i", 0.2277, 0.3371, 0.0559], ["O", "2i", 0.2594, 0.2691, 0.4434]], "relaxed_in": "r²SCAN", "starting_structure": "a calculated one from the Alexandria database"}, "ground_state": {"method": "r²SCAN", "program": "our DFT code", "energy_above_hull_meV_per_atom": 29, "magnetic_order": "none"}, "notes_on_the_results": {"notes": ["The remaining notes are on the crystal's structure and ground state.", "The crystal's relaxation moved far from the starting structure."]}, "run_times": {"this_property": ["Our DFT code, r²SCAN single point with density of states (12 atoms, 120 k-points, 1,040-point k-mesh for the density of states): 70 s on 16 vCPUs (Intel Xeon)."]}}